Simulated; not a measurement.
{"formula": "Ba2ErSbO6", "space_group": "Fm-3m", "property": "lattice thermal conductivity", "of": {"temperature_K": 300}, "method": {"name": "the phonons' Boltzmann equation with three-phonon, four-phonon and isotope scattering, and wave-like tunnelling between branches, on forces from r²SCAN", "program": "Our DFT code, phono3py 4.13 and FourPhonon 1.3, with our own scripts for the force constants", "known_error": "In our test of r²SCAN near 300 K on 44 crystals that are bonded in three dimensions, it lay typically 13% above single crystals' measured values and 50% above polycrystals', and one in ten was off by a factor of 2."}, "notes": ["The conductivity is a mean over directions, for the perfect lattice as it is at 0 K, whether or not that survives to this temperature.", "The force constants were fitted to the forces in 52 randomly displaced supercells, with Born charges found by perturbation theory in our DFT code with r²SCAN.", "The strongest bonds set the cubic forces' share, which says little of a loosely held atom.", "The carriers' medians are weighted by the heat that each mode carries, and that of the free path needn't be the product of the other two. These medians follow whichever modes still carry the heat, so more scattering can raise them.", "Branches are counted from the lowest at each wavevector.", "The phonons' mesh has 729 wavevectors, and a listed mode's share of the heat is that of all its equivalent wavevectors together. The modes nearest Γ also stand for the longer waves that the mesh misses, so their shares, and those of the lowest frequencies, depend on the mesh. The four-phonon rates are sampled at random, so the lifetime and share of a mode that is scattered mostly that way can be far off.", "Tunnelling between branches is in the conductivity, and is left out of the shares of the heat and of the medians.", "The 4f levels of Er, which scatter phonons and hold heat in a real crystal, are left out.", "Wavevectors q are in the reciprocal axes of the conventional cell.", "Our tests of these vibrations against measurement had no crystal with a partly filled 4f shell in the core.", "The values leave out spin–orbit coupling.", "The remaining notes are on the crystal's structure and ground state.", "Er is calculated as trivalent, with its 4f electrons held in the core, so their moment and levels are left out. Its PAW file is pslibrary's, regenerated with an added f projector that was set by agreement with VASP.", "The gap in r²SCAN is usually too narrow, but the 4f levels that are left out, above all Pr's and Tb's, can really lie inside a wide gap, and make the real one narrower still.", "The ground state's values with spin–orbit coupling are our DFT code's without it, plus the changes that VASP finds in r²SCAN, since our DFT code can't add it with our PAW files that hold 4f electrons in the core."], "values": {"conductivity_W_per_m_K": 5.4, "isotopically_pure_conductivity_W_per_m_K": 5.5, "conductivity_in_100_nm_grains_W_per_m_K": 4.2, "frequency_below_which_heat_is_carried_in_100_nm_grains_cm-1": {"50%": 119, "90%": 217}, "percent_of_heat_by_the_lowest_three_branches_in_100_nm_grains": 37, "lattice_thermal_diffusivity_mm2_per_s": 2.4, "isochoric_heat_capacity_MJ_per_m3_K": 2.3, "heat_carriers": {"median_free_path_nm": 10, "median_speed_km_per_s": 2.8, "median_lifetime_ps": 4.8, "percent_of_heat_capacity_that_carries_half_the_heat": 3.4}, "frequency_below_which_heat_is_carried_cm-1": {"50%": 84, "90%": 186}, "percent_of_heat_by_frequency_cm-1": {"0 to 50": 27, "50 to 100": 26, "100 to 150": 30, "150 to 200": 8, "200 to 250": 2, "250 to 300": 2, "over 300": 4}, "percent_of_heat_by_branch": {"1": 15, "2": 15, "3": 19, "4": 3, "5": 1, "6": 2, "7 to 30": 46}, "modes_that_carry_the_most_heat": [{"branch": 3, "at": "q = (1/9, 1/9, 1/9)", "equivalent_wavevectors": 8, "frequency_cm-1": 44, "speed_km_per_s": 5.6, "lifetime_ps": 27, "percent_of_heat": 9.2}, {"branch": 3, "at": "q = (2/9, 0, 0)", "equivalent_wavevectors": 6, "frequency_cm-1": 53, "speed_km_per_s": 5.6, "lifetime_ps": 21, "percent_of_heat": 5.0}, {"branch": 1, "at": "q = (1/9, 1/9, 1/9)", "equivalent_wavevectors": 8, "frequency_cm-1": 27, "speed_km_per_s": 3.4, "lifetime_ps": 26, "percent_of_heat": 3.3}, {"branch": 2, "at": "q = (1/9, 1/9, 1/9)", "equivalent_wavevectors": 8, "frequency_cm-1": 27, "speed_km_per_s": 3.4, "lifetime_ps": 26, "percent_of_heat": 3.3}, {"branch": 3, "at": "q = (2/9, 2/9, 0)", "equivalent_wavevectors": 12, "frequency_cm-1": 71, "speed_km_per_s": 4.9, "lifetime_ps": 8.8, "percent_of_heat": 2.7}, {"branch": 2, "at": "q = (1/3, 1/9, 1/9)", "equivalent_wavevectors": 24, "frequency_cm-1": 48, "speed_km_per_s": 2.8, "lifetime_ps": 13, "percent_of_heat": 2.3}, {"branch": 1, "at": "q = (1/3, 1/9, 1/9)", "equivalent_wavevectors": 24, "frequency_cm-1": 46, "speed_km_per_s": 2.7, "lifetime_ps": 12, "percent_of_heat": 2.1}, {"branch": 4, "at": "q = (1/3, 1/9, 1/9)", "equivalent_wavevectors": 24, "frequency_cm-1": 82, "speed_km_per_s": 4.5, "lifetime_ps": 4.3, "percent_of_heat": 1.9}], "heat_capacity_weighted_anharmonic_linewidth_percent_of_frequency": 2.0, "cubic_forces_at_classical_thermal_displacements_percent_of_harmonic": 14, "four_phonon_percent_of_heat_carrying_phonons_scattering": 19, "tunnelling_percent_of_conductivity": 5}, "structure": {"cell": {"a": 8.393}, "sites": [["Ba", "8c", 0.25, 0.25, 0.25], ["Er", "4a", 0, 0, 0], ["Sb", "4b", 0.5, 0.5, 0.5], ["O", "24e", 0.2626, 0, 0]], "relaxed_in": "r²SCAN", "starting_structure": "a measured one from the Crystallography Open Database"}, "ground_state": {"method": "r²SCAN", "program": "our DFT code", "energy_above_hull_meV_per_atom": 0, "magnetic_order_without_4f_moments": "none"}, "notes_on_the_results": {"notes": ["The conductivity would be 29% higher without four-phonon scattering, and 3% lower in the relaxation-time approximation.", "Our own correction for the longest sound waves, which phono3py's mesh samples poorly, gives 11% of the conductivity.", "The grains' walls are taken to scatter every phonon. The conductivity in grains includes 0.29 W/(m K) of tunnelling, which was calculated again with the walls' scattering added to the modes' widths.", "Tunnelling isn't calculated again for the mean values without four-phonon scattering and with one isotope of each element, but is held at 0.29 W/(m K).", "By the fitted force constants, the lowest optical mode at Γ is 52 cm⁻¹, with 100% of its kinetic energy on O; and the lowest mode of the waves that double the cell, at L, is 82 cm⁻¹, moving the atoms mostly across the wavevector, with 81% of its kinetic energy on Ba and 17% on Er. A mode can be low because its atoms are heavy, so these shares needn't show which atom is held most loosely.", "A separate calculation of its harmonic spectrum, by frozen waves, found no imaginary mode at its own wavevectors."]}, "run_times": {"this_property": ["Drawing of randomly displaced supercells: 1 s on 4 vCPUs (AMD EPYC).", "Our DFT code, r²SCAN single point, 46 runs: from 10 s (30 atoms, 4 k-points) to 20 s (50 atoms, 4 k-points) on 4 vCPUs (AMD EPYC), summing to 13 min.", "Our DFT code, r²SCAN single point, 10 runs (50 atoms): from 7 s (2×2×2 k-mesh) to 12 s (12 k-points) on 16 vCPUs (AMD EPYC), summing to 99 s.", "Our DFT code, r²SCAN DFPT permittivity and Born charges with their ground state (10 atoms, 4×4×4 k-mesh, 4×4×4 k-mesh for the field's response in a reduced basis, 8×8×8 k-mesh for the sum of the electric susceptibility): 92 s on 4 vCPUs (AMD EPYC).", "phono3py and FourPhonon, phonon Boltzmann transport with three-phonon scattering and randomly sampled four-phonon processes, after a fit of force constants to given forces (10 atoms, 729 three-phonon q-points): 43 s on 16 vCPUs (AMD EPYC).", "Together these used 95 vCPU-minutes."]}}